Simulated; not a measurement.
{"formula": "In2AsP", "space_group": "R3m", "property": "point defect", "of": {"defect": "As on In's site", "site": ["In", "3a", 0, 0, 0]}, "method": {"name": "HSE06 supercell at one k-point, with the atoms held where r²SCAN+rVV10 left them after a search in PBEsol, and corrected for its size", "program": "VASP 6.6.1, with our DFT code for the band gap and the permittivities, and pydefect 0.10.1 for the correction", "known_error": "This sort of defect wasn't checked systematically, but donors' levels deeper than 0.1 eV were 0.3 eV from measured ones on average, and anion vacancies' 0.5 eV."}, "notes": ["Only the nearest neighbours are listed, so longer bonds may be left out."], "caution": "Some of these results are doubtful; see the notes after them.", "values": {"host_band_gap_eV": 0.83, "stable_charges": [2, 1, 0], "further_charges_may_be_stable": true, "transition_levels": [{"charges": "+2/+1", "above_valence_band_eV": 0.59, "below_conduction_band_eV": 0.24}, {"charges": "+1/0", "above_valence_band_eV": null, "below_conduction_band_eV": null}]}, "structure": {"cell": {"a": 4.23, "c": 20.728}, "sites": [["In", "3a", 0, 0, 0], ["In", "3a", 0, 0, 0.4955], ["As", "3a", 0, 0, 0.6224], ["P", "3a", 0, 0, 0.1231]], "relaxed_in": "r²SCAN+rVV10", "starting_structure": "a calculated one from the Alexandria database"}, "ground_state": {"method": "r²SCAN+rVV10", "program": "our DFT code", "energy_above_hull_meV_per_atom": 6, "magnetic_order": "none"}, "notes_on_the_results": {"notes": ["Charges from +2 to 0 were calculated, in a supercell of 48 atoms whose images lie 11.2 Å apart. There, at one mean-value k-point, away from Γ, VASP relaxed ten defect structures with PBEsol, and then, with r²SCAN+rVV10, the best at each charge that the defect held. A relaxation stops, often at its first step in the second functional, once it is predicted to gain under 4 meV more in the first or 8 meV in the second, and that gain is counted. One that runs out of steps may have up to 50 meV left. The size correction (after Kumagai and Oba) uses a static permittivity of 13.9 to 14.0 by axis. Across a direct gap of only 0.54 eV that permittivity may be too large, and so the correction too small. Of two sites it is on the one that is lowest at a charge of +2, by 0.49 eV in PBEsol. Its other charges were started only there, and on another site its levels may differ.", "VASP then ran HSE06 on three of the defect's structures and on the perfect cell, with the atoms held. Those are the states that were stable in r²SCAN or might become so, and the hybrid hasn't tested any other charge. The valence-band top is the perfect cell's highest level, moved by r²SCAN's step from its k-point to the true top, and the gap of 0.8 eV is HSE06's by our DFT code.", "As the Fermi level rises through the gap, the defect's charge goes from +2 to +1, then 0. (+2/+1) lies 0.59 eV above the valence-band top and 0.24 eV below the conduction-band bottom. (+1/0) isn't settled: at a charge of 0, a further electron may well be held like the one before it, but this method can't show by how much. It isn't known whether the defect can turn negative.", "Counting from the valence-band top, the study from r²SCAN+rVV10's energies, in the same gap, has (+2/+1) at 0.45 eV; (+1/0) at 0.77 eV.", "At a charge of +2, it has 1 P at 2.36 Å and 3 As at 2.48 Å, where In had 1 P at 2.55 Å and 3 As at 2.61 Å. At a charge of +1, with one unpaired electron and 76% of the atoms' spin on one P and four As, it has 1 P at 2.46 Å and 3 As at 2.53 Å, where In had 1 P at 2.55 Å and 3 As at 2.61 Å.", "These further numbers aren't settled. By HSE06's own states, at +2, +1 and 0, (+1/0) lies 0.03 eV inside the conduction band.", "Another form of this crystal is 4 meV per atom lower, so this one may be unstable to a distortion that this supercell can't hold.", "The remaining notes are on the crystal's structure and ground state.", "At its size, the gap in r²SCAN+rVV10 is typically 20 to 40% too narrow, by our tests, and can be under half the real one."]}, "run_times": {"this_property": ["Our DFT code, r²SCAN single point, 2 runs (4 atoms): 6 s (108 k-points) and 7 s (392 k-points) on 4 vCPUs (AMD EPYC).", "Our DFT code, r²SCAN single point with band energies, 5 runs (4 atoms): from 6 s (242 k-points, bands at 19 k-points) to 13 s (242 k-points, bands at 150 k-points) on 4 vCPUs (AMD EPYC), summing to 38 s.", "Our DFT code, HSE06 single point with band energies (4 atoms, 196 k-points, bands at 2 k-points): 26 s on 16 vCPUs (AMD EPYC).", "Our DFT code, r²SCAN DFPT Γ-point phonons, permittivity and Born charges with their ground state (4 atoms, 392 k-points, further k-points of its own for the field's response): 47 s on 16 vCPUs (AMD EPYC).", "pydefect, finite-size charge corrections, 12 runs: 2 to 4 s each on 4 vCPUs (AMD EPYC), summing to 29 s.", "Its runs, timed or not, include those on the perfect crystal, and the semilocal search for the defect's structures."]}}